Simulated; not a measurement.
{"formula": "Sr3Mn2O7", "space_group": "I4/mmm", "property": "electronic permittivity and Born charges", "method": {"name": "HSE06 perturbation theory, with the ions held, on the structure from r²SCAN+U (U = 1.7 eV on Mn), in its magnetic order and averaged over that order's domains", "program": "dft", "known_error": "In our tests of HSE06 on 15 magnetic insulators, beside four in which it gave no value or didn't finish, the electronic permittivity was typically 6% from the measured one, and no crystal's mean error was much over 10%, except in two compounds of Eu, whose values were 20 and 51% too high."}, "notes": ["The indices and the reflectance, at normal incidence, hold well below the gap and above the vibrations, and the polarisability is by Clausius and Mossotti's relation. A single permittivity is a mean over directions, and the single index and the reflectance follow from the mean electronic permittivity. The principal indices are listed lowest first, and the birefringence is their spread.", "Tensors have x along a and y in the plane of a and b, and a Born tensor is that of the atom at its site's listed position, with a row for each direction of the field. An element's sites are numbered in the structure's order.", "The structure's stability wasn't tested in HSE06.", "The remaining notes are on the crystal's structure and ground state.", "In our tests on oxides, the gap in r²SCAN with a U missed measured ones by 0.5 eV on average, and was about as often too wide as too narrow.", "r²SCAN+U can choose the wrong magnetic order, or give one to a crystal that really has none."], "caution": "Some of these results are doubtful; see the notes after them.", "structure": {"cell": {"a": 3.796, "c": 20.078}, "sites": [["Sr", "2a", 0, 0, 0], ["Sr", "4e", 0, 0, 0.1835], ["Mn", "4e", 0, 0, 0.4035], ["O", "2b", 0, 0, 0.5], ["O", "4e", 0, 0, 0.3086], ["O", "8g", 0, 0.5, 0.0957]], "relaxed_in": "r²SCAN+U (U = 1.7 eV on Mn)", "starting_structure": "a calculated one from the Materials Project"}, "values": {"electronic_permittivity": 5.67, "refractive_index": 2.38, "principal_refractive_indices": [2.318, 2.414, 2.414], "birefringence": 0.096, "reflectance_below_the_gap": 0.167, "electronic_polarisability_Å3_per_formula_unit": 21.0, "electronic_permittivity_tensor": [[5.83, 0, 0], [0, 5.83, 0], [0, 0, 5.37]], "born_charges_e": [{"site": "Sr1", "mean": 2.4, "tensor": [[2.58, 0, 0], [0, 2.58, 0], [0, 0, 2.05]]}, {"site": "Sr2", "mean": 2.61, "tensor": [[2.42, 0, 0], [0, 2.42, 0], [0, 0, 2.99]]}, {"site": "Mn", "mean": 6.04, "tensor": [[6.67, 0, 0], [0, 6.67, 0], [0, 0, 4.76]]}, {"site": "O1", "mean": -2.77, "tensor": [[-1.72, 0, 0], [0, -1.72, 0], [0, 0, -4.88]]}, {"site": "O2", "mean": -2.46, "tensor": [[-1.77, 0, 0], [0, -1.77, 0], [0, 0, -3.84]]}, {"site": "O3", "mean": -3.0, "tensor": [[-6.06, 0, 0], [0, -1.69, 0], [0, 0, -1.25]]}]}, "ground_state": {"method": "r²SCAN+U", "program": "dft", "energy_above_hull_meV_per_atom": 13, "magnetic_order": "antiferromagnetic"}, "notes_on_the_results": {"notes": ["Where the gap without exact exchange is narrow or closed, as it is here, HSE06's electronic permittivity can be far off."]}, "run_times": {"this_property": ["HSE06 single point (24 atoms, 36 k-points, spin-polarised): 45 s on 16 vCPUs (AMD EPYC).", "HSE06 DFPT permittivity and Born charges with their ground state, 2 runs (24 atoms, spin-polarised): 28 min (36 k-points) and 4.8 h (189 k-points, 320-point k-mesh for the field's response in a reduced basis, 18-point k-mesh for the exact exchange in that response) on 32 vCPUs.", "PBEsol+U single point (24 atoms, 36 k-points, spin-polarised): 13 s on 4 vCPUs (AMD EPYC).", "PBEsol+U single point (24 atoms, 189 k-points, spin-polarised): 12 s on 16 vCPUs (AMD EPYC).", "PBEsol+U single point with band energies, 2 runs (24 atoms, 189 k-points, spin-polarised): 18 s (bands at 8 k-points) and 31 s (bands at 100 k-points) on 16 vCPUs (AMD EPYC).", "Together these used 170 vCPU-hours."]}}